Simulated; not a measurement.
{"formula": "Cu3Sn", "space_group": "Cmcm", "property": "relaxed structure and ground state", "method": {"name": "r²SCAN", "program": "VASP 6.6.1", "in_general": "The crystal is relaxed with density functional theory in VASP, a plane-wave PAW code, using r²SCAN, a meta-GGA functional, with spin. DFT starts from a learned potential's guess (PET-MAD or PET-OMat) where that lies near the starting structure, and from the starting structure too where the guess goes far. A few collinear magnetic orders are tried wherever a moment survives, and the relaxation keeps the starting symmetry unless such an order lowers it. All this is at 0 K, for perfectly ordered crystals, without zero-point energy, spin–orbit coupling, a Hubbard U or long-range dispersion forces. VASP gives the energies, forces and stresses, and our own optimiser moves the atoms and the cell, with the stress corrected for the finite cutoff.", "caveats": ["Grey tin, the reference for Sn, really lies about 0.02 eV per atom below white tin, the metal (Mehl et al., arXiv:2010.07168), and r²SCAN makes that 0.13. So a metal's formation energy can be about 0.1 eV too high for each Sn atom, as our fit to measured intermetallics also finds, with a wide scatter. That changes its energy above competing phases only as far as elemental Sn is one of those competing phases."]}, "notes": ["Grey tin, the reference for Sn, really lies about 0.02 eV per atom below white tin, the metal (Mehl et al., arXiv:2010.07168), and r²SCAN makes that 0.13. So a metal's formation energy can be about 0.1 eV too high for each Sn atom, as our fit to measured intermetallics also finds, with a wide scatter. That changes its energy above competing phases only as far as elemental Sn is one of those competing phases."], "structure": {"cell": {"a": 5.5, "b": 47.819, "c": 4.265}, "sites": [["Cu", "4c", 0, 0.0303, 0.25], ["Cu", "4c", 0, 0.1292, 0.25], ["Cu", "4c", 0, 0.2295, 0.25], ["Cu", "4c", 0, 0.3298, 0.25], ["Cu", "4c", 0, 0.4304, 0.25], ["Cu", "8g", 0.2358, 0.9845, 0.25], ["Cu", "8g", 0.2436, 0.5844, 0.25], ["Cu", "8g", 0.2453, 0.6845, 0.25], ["Cu", "8g", 0.246, 0.7846, 0.25], ["Cu", "8g", 0.2478, 0.8845, 0.25], ["Sn", "4c", 0, 0.534, 0.25], ["Sn", "4c", 0, 0.6344, 0.25], ["Sn", "4c", 0, 0.7344, 0.25], ["Sn", "4c", 0, 0.8344, 0.25], ["Sn", "4c", 0, 0.9336, 0.25]], "relaxed_in": "r²SCAN", "starting_structure": "a measured one from the Crystallography Open Database", "before_relaxation": {"space_group": "Cmcm", "cell": {"a": 5.52, "b": 47.79, "c": 4.333}, "sites": [["Cu", "4c", 0, 0.0309, 0.25], ["Cu", "4c", 0, 0.1304, 0.25], ["Cu", "4c", 0, 0.2308, 0.25], ["Cu", "4c", 0, 0.3308, 0.25], ["Cu", "4c", 0, 0.4314, 0.25], ["Cu", "8g", 0.2385, 0.984, 0.25], ["Cu", "8g", 0.2466, 0.5841, 0.25], ["Cu", "8g", 0.2474, 0.6843, 0.25], ["Cu", "8g", 0.248, 0.784, 0.25], ["Cu", "8g", 0.2489, 0.8838, 0.25], ["Sn", "4c", 0, 0.5338, 0.25], ["Sn", "4c", 0, 0.6338, 0.25], ["Sn", "4c", 0, 0.7339, 0.25], ["Sn", "4c", 0, 0.8337, 0.25], ["Sn", "4c", 0, 0.9332, 0.25]]}}, "values": {"volume_Å3_per_atom": 14.02, "density_g_per_cm3": 9.16, "formation_energy_eV_per_atom": 0.029, "cohesive_energy_eV_per_atom": 3.69, "band_gap_eV": 0.0, "magnetic_order": "none"}, "measured": ["Measured at 293 K: a = 5.520 Å, b = 47.790 Å and c = 4.333 Å (Müller and Lidin, Acta Crystallographica B, 2014; COD 2310774). The relaxed volume is 1.9% smaller. In the measured cell, the relaxed fractional coordinates put every atom within 0.07 Å of its measured place."], "notes_on_the_results": {"notes": ["Relaxed Cu₃Sn: space group Cmcm, 40 atoms in the primitive cell, 14.02 Å³ per atom, 9.16 g/cm³", "Neighbours: Cu1, Cu3 and Cu4 have 8 Cu (6 at 2.55 to 2.61 and 2 at 2.95 to 2.98 Å) and 4 Sn at 2.73 to 2.76 Å [anticuboctahedron]. Cu2 and Cu5 have 8 Cu (6 at 2.57 to 2.62 and 2 at 2.96 to 2.99 Å) and 4 Sn at 2.73 to 2.76 Å [anticuboctahedron]. Cu6, Cu7, Cu8, Cu9 and Cu10 have 8 Cu at 2.55 to 2.99 Å and 4 Sn at 2.70 to 2.78 Å [anticuboctahedron]. Sn1, Sn2, Sn3, Sn4 and Sn5 have 12 Cu at 2.70 to 2.78 Å [anticuboctahedron]. The shortest Sn–Sn distance is 3.79 Å.", "Formation energy: 0.029 eV per atom, from fcc Cu (space group Fm-3m) and grey Sn (space group Fd-3m).", "Cohesive energy: 3.69 eV per atom, from free atoms. The elements' own are Cu 3.89, Sn 3.22. These all leave out spin–orbit coupling, which usually lowers a free atom's energy more than a bound one's, and so would probably lower the crystal's cohesive energy by up to about 0.08 eV per atom.", "Magnetism: no moments. No lower state came from starting with parallel spins.", "Band gap (r²SCAN): none, so it is a metal. The density of states at the Fermi level, averaged over about 0.1 eV, is 0.25 per eV per atom."]}, "run_times": {"this_calculation": ["The learned potential PET-MAD, first guess at the structure, which DFT may not use (40 atoms): 15 s on 4 vCPUs (Intel Xeon).", "VASP, r²SCAN single point, 4 runs (40 atoms): from 19 min (25 k-points, spin-polarised, light settings) to 2.5 h (84 k-points) on 16 vCPUs, summing to 3.8 h.", "The learned potential PET-OMat, finite-difference Hessian to precondition DFT's relaxation, 3 runs (40 atoms): 12 to 13 s each on 4 vCPUs (AMD EPYC), summing to 38 s.", "VASP, r²SCAN relaxation, 2 runs (40 atoms): 3.6 h (49 k-points, 19 steps) and 4.7 h (84 k-points, 10 steps) on 32 vCPUs.", "VASP, r²SCAN relaxation, unconverged (40 atoms, 84 k-points, 26 steps): 7.5 h on 32 vCPUs (Intel Xeon).", "VASP, r²SCAN single point with band energies (40 atoms, 84 k-points, bands at 65 k-points): 49 min on 32 vCPUs (AMD EPYC).", "Together these used 589 vCPU-hours."]}}